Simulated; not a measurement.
{"formula": "V2In", "space_group": "I4/mmm", "property": "magnetic moments under pressure", "method": {"name": "r²SCAN, from cells of slightly less and more volume with the shape and atoms relaxed, at 0 K", "program": "dft", "known_error": "In our tests of r²SCAN on three strongly magnetic metals, the net moment's fall with pressure was within 12% of the measured one in two of them, but three times too small in YFe₂, and in 29 crystals whose d ln m/d ln V was 1 or more, another meta-GGA found no magnetic order in half, and typically differed by a factor of two in the rest."}, "notes": ["r²SCAN can give V, Cr or Mn moments that are too large, or that the real metal lacks, and may then make it far too soft. In one test, on ten metals in which a third or more of the atoms were of those elements and had at least 1 μB, three bulk moduli were 24 to 43% below the measured ones, and the rest within 18%.", "The remaining notes are on the crystal's structure and ground state.", "r²SCAN can give a metal moments that are too large, or that the real one lacks, and can choose the wrong order."], "caution": "Some of these results are doubtful; see the notes after them.", "structure": {"cell": {"a": 3.242, "c": 9.335}, "sites": [["V", "4e", 0, 0, 0.3128], ["In", "2a", 0, 0, 0]], "relaxed_in": "r²SCAN", "starting_structure": "a calculated one from the Alexandria database"}, "values": {"log_moment_slope_with_log_volume": 5.88, "hydrostatic_bulk_modulus_GPa": 84.8}, "ground_state": {"method": "r²SCAN", "program": "dft", "energy_above_hull_meV_per_atom": 22, "magnetic_order": "antiferromagnetic"}, "notes_on_the_results": {"notes": ["With 2% less and more volume (steps of 0.02 in ln V), and the shape and atoms relaxed, in the same magnetic order, the pressure changes by +1.72 and −1.67 GPa, which is a bulk modulus of 84.8 GPa. Each 1% of volume changes a by 0.41% and c by 0.17%.", "The integral of the spin density's size, which is 1.10 μB per atom, changes by −13.24% when squeezed and by +10.29% when stretched, so d ln m/d ln V is 5.88.", "Its elastic constants didn't settle whether the structure is mechanically stable, and these results are for it with its symmetry kept."]}, "run_times": {"this_property": ["r²SCAN relaxation in a fixed cell, 5 runs (3 atoms, 4,000 k-points, spin-polarised): from 9 s (1 step) to 28 s (3 steps) on 16 vCPUs, summing to 81 s."]}}